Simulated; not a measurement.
{"formula": "SrNiCoF6", "space_group": "P-31c", "property": "magnetic ordering temperature, exchange couplings and magnons", "method": {"name": "r²SCAN+U (U = 2.4 eV on Ni and 2.3 eV on Co) fit to collinear orders' energies, with a classical Monte Carlo", "program": "The DFT code and UppASD 6.0.2", "known_error": "On oxides and fluorides with a U it was mostly too low, and came within a quarter of the measured ordering temperature for 7 of 9 in our first test but only 1 of 11 in a second, where it gave 0.1 to 2 times the measured one, and it was far too high for a ferromagnetic iodide."}, "notes": ["These values belong to the calculated collinear order, which may well not be the real one, and another order would have others.", "The couplings are from the energies of collinear orders, with the relaxed crystal held. 12 runs were made, in cells of up to 36 atoms. The k-meshes have 24 to 48 points.", "The Curie–Weiss temperature is much rougher than an ordering temperature, and can have the wrong sign where couplings compete.", "A coupling's neighbours are the number of such pairs that an atom of its first site has, on average.", "With a U the couplings and magnons may still be too strong. Classical spins order too low, which can hide that in the temperature.", "The remaining notes are on the crystal's structure and ground state.", "In our tests on five chlorides and bromides, the gap in r²SCAN with a U was up to 1.5 eV too narrow. We have tested no fluoride, whose gap may be several eV too narrow.", "r²SCAN+U can choose the wrong magnetic order, or give one to a crystal that really has none."], "caution": "Some of these results are doubtful; see the notes after them.", "values": {"curie_temperature_K": 2.6, "mean_field_temperature_K": 7.2, "curie_weiss_temperature_K": 6.6, "model_keeps_the_order": true, "magnon_bandwidth_meV": 3.1, "mean_spins_with_what_they_induce_μB": {"Ni": 2.0, "Co": 3.0}, "chief_couplings": [{"pair": "Ni–Co", "distance_Å": 3.07, "neighbours": 3, "J_meV": 0.62}]}, "structure": {"cell": {"a": 5.31, "c": 10.403}, "sites": [["Sr", "2b", 0, 0, 0], ["Ni", "2c", "1/3", "2/3", 0.25], ["Co", "2d", "2/3", "1/3", 0.25], ["F", "12i", 0.0049, 0.363, 0.1441]], "relaxed_in": "r²SCAN+U (U = 2.4 eV on Ni and 2.3 eV on Co)", "starting_structure": "a calculated one from the Alexandria database"}, "ground_state": {"method": "r²SCAN+U", "program": "dft", "energy_above_hull_meV_per_atom": 21, "magnetic_order": "ferromagnetic", "kind_of_order_is_decided_in_this_method": false}, "notes_on_the_results": {"notes": ["They are fitted to E = −Σ J e·e over pairs of unit vectors, so a positive J favours parallel spins. There are 7 couplings, out to 6.1 Å, which take in those of longer bonds. Of the couplings, 6 are too small to tell from none, and taken as none. The fit misses the energies by 0.02 meV per spin, where those energies span 1.9 meV per spin.", "All of one atom's couplings add up to: Ni +1.85, Co +1.85 meV.", "In the model this order is stable against every small turn, so no spiral, canting or other order lies lower.", "In one direction its order has next to no stiffness, since its layers or chains are hardly coupled or since couplings cancel, and a lone layer or chain of such spins never quite orders. So the Monte Carlo's figure is only an estimate: the temperature at which the order spreads across the finite sample that was simulated, or across one of its layers. Whether and where the real crystal orders would depend on its anisotropy and on quantum fluctuations, which are left out.", "The magnons are from linear spin-wave theory without anisotropy, and some spins twist almost freely, at least in one direction, so no stiffness is given for the long waves.", "With the same couplings, quantum spins that all had one S would have mean-field and Curie–Weiss temperatures (S + 1)/S times as large as these classical ones. But the model's moments differ in size, and if the real spins do too, no such factor holds.", "The remaining notes are on the crystal's structure and ground state.", "The magnetic order is undecided, since the lowest states are too close to rank with confidence."]}, "run_times": {"this_property": ["r²SCAN+U single point, 5 runs (18 atoms, 48 k-points, spin-polarised): 27 to 55 s each on 4 vCPUs (Intel Xeon), summing to 3.6 min.", "r²SCAN+U single point, 7 runs (36 atoms, 24 k-points, spin-polarised): 11 to 18 s each on 16 vCPUs (AMD EPYC), summing to 94 s.", "UppASD, classical Heisenberg Monte Carlo temperature scan with the model's ground state and spin waves (4 spins and 6 couplings per cell, supercells of some thousands of spins): 30 s on 16 vCPUs (Intel Xeon).", "Together these used 48 vCPU-minutes."]}}